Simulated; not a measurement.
{"formula": "CaTi5O11", "space_group": "Pnma", "property": "orbital make-up of the electronic states", "method": {"name": "r²SCAN, with Löwdin's projections of the states", "program": "our DFT code", "known_error": "In our tests on 61 crystals, our DFT code and VASP agreed within 0.05 eV on a centre and 1 point on a share nine times in ten, but another choice of orbitals often changes a share by 10 to 60% of itself, and typically moves a centre by 0.1 eV, or by 0.3 for an early metal's d and 0.7 for a metal's p."}, "notes": ["Our DFT code projects the states on free atoms' orbitals, made orthogonal by Löwdin's method, and our own script averages over energy, so counts and shares are approximate.", "A shell's centre is the mean energy of the middle 80% of its filled states, over all its element's atoms, and its marks are the means around their 10% and 90% points. Its count includes its share of the bonds, so a formally empty shell has one too.", "What a shell has below the lowest energy that is counted, as in the 2s bands of N, O and F, is left out, so its count can be short.", "Energies are from the valence-band top, and states are counted down to −12 eV. A shell may have gaps between its marks, so its centre is a mean and needn't be a level. Weight in a distant band can pull a mark far out, and the centre too.", "The shares of the highest filled and the lowest empty state are means over any states that are degenerate with them. Those within 0.3 eV can differ, since a flatter band nearby can outweigh that state.", "The rest of the states lies in shells that aren't named, such as most elements' outer s, or in no orbital, as between the atoms. Most metals' empty p shells aren't projected on, so their neighbours' counts and shares take in part of that weight.", "The empty d shell of Ca is projected on for the shares, and not for the counts.", "The d shell of Ca is wide enough to take in part of the neighbours' states, so its weight in the filled states can be too high.", "The remaining notes are on the crystal's structure and ground state.", "In a wide-gap oxide of Ti, V, Nb, Ta, Mo or W, the gap in r²SCAN is typically 0 to 15% below the measured edge of absorption, by our tests."], "structure": {"cell": {"a": 12.047, "b": 17.791, "c": 3.767}, "sites": [["Ca", "4c", 0.1191, 0.25, 0.0066], ["Ti", "4c", 0.4067, 0.25, 0.973], ["Ti", "8d", 0.0668, 0.0775, 0.5004], ["Ti", "8d", 0.2283, 0.5752, 0.5006], ["O", "4c", 0.4235, 0.25, 0.5015], ["O", "8d", 0.0456, 0.1779, 0.5013], ["O", "8d", 0.0793, 0.5452, 0.5003], ["O", "8d", 0.1062, 0.0765, 0.0007], ["O", "8d", 0.2098, 0.675, 0.4993], ["O", "8d", 0.2403, 0.0544, 0.5005]], "relaxed_in": "r²SCAN", "starting_structure": "a calculated one from the Materials Cloud three-dimensional crystals database, as copied in the data set Massive Atomic Diversity"}, "values": {"filled_shells": {"Ti 3d": {"electrons_per_atom": 1.9, "centre_eV": -3.27, "lower_mark_eV": -4.6, "upper_mark_eV": -1.5}, "O 2p": {"electrons_per_atom": 4.9, "centre_eV": -2.42, "lower_mark_eV": -4.3, "upper_mark_eV": -0.7}}, "shares_within_0.3_eV_of_the_valence_band_top_percent": {"O 2p": 93, "Ti 3d": 4, "Ca 3d": 1, "the rest": 1}, "shares_within_0.3_eV_of_the_conduction_band_bottom_percent": {"Ti 3d": 92, "O 2p": 6, "the rest": 2}, "shares_of_the_highest_filled_state_percent": {"O 2p": 94, "Ti 3d": 5, "the rest": 1}, "shares_of_the_lowest_empty_state_percent": {"Ti 3d": 91, "O 2p": 8, "the rest": 1}}, "ground_state": {"method": "r²SCAN", "program": "our DFT code", "energy_above_hull_meV_per_atom": 1, "magnetic_order": "none"}, "run_times": {"this_property": ["Our DFT code, r²SCAN single point with density of states, 2 runs (68 atoms, 63 k-points, 300-point k-mesh for the density of states): 4.2 to 5.1 min each on 16 vCPUs (AMD EPYC).", "Of these, the runs added for the analysis of the shells (methods run: r²SCAN) used 81 vCPU-minutes.", "Of these, the runs added for the analysis of the band edges (methods run: r²SCAN) used 67 vCPU-minutes.", "A calculation may also rest on runs that weren't added for it."]}}